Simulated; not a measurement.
{"material": "amorphous SiO₂/largely crystalline HfO₂ with an oxide layer of Ho", "family": "dipole layers between amorphous silica and largely crystalline hafnia", "design": {"dopant": "Ho", "codopant": null, "share": 50}, "added_cations_1e14_per_cm2": {"Ho": 7.26}, "method": "Learned potentials made this structure. NEP89 quenched the two films, and PET-MAD relaxed them, and then, with every mass set to 25 u, melted the middle of the stack at 5000 K, held it at 3200 K for 4.5 ps, cooled it to 1400 K in 9 ps and then to 100 K, and relaxed it. r²SCAN in our DFT code at 500 eV (PAW, Γ point, dipole correction) then relaxed it for up to 12 steps, towards 0.12 eV/Å. Atoms tagged 0 stayed where the potentials put them, and those tagged 2 moved as one body. The undoped stacks' and crystalline oxides' values were calculated beforehand in our DFT code, with the same PAW files. A threshold shift is the vacuum step of a blank, which is the same stack with a layer of HfO₂, less this stack's. The learned potential is poor for open 4f shells, so it melted Y in place of Ho, and only the DFT relaxation tells the two apart. There Ho is trivalent, with its 4f electrons held in the core, so their levels are left out of the gap.", "check_against_measurements": "This method missed its check: for six elements, differences between mean shifts were 0.32 V off, where 0.25 was allowed and predicting no change gives 0.44. That supports a large change's direction, and not its size. The other quantities are unchecked. No measured shift was compared for Ho.", "limits": "There is no silicon channel, gate metal or fixed charge, and the layer was put at the interface by hand. The potentials have no explicit long-range electrostatics. PET-MAD's energies favour large dipoles more than r²SCAN's do, so it probably exaggerates differences between layers. The slab's free faces can set its gap. The melt's height is fixed by an assumed volume for each oxide, which the added thickness mostly repeats.", "note": "This is one small glass. Its step scatters from glass to glass by 0.6 to 1.2 V, depending on the layer, so only the mean of many is a prediction. A state's shares are as our DFT code divides it among the atoms, and another division would give other shares.", "caution": "Some of these results are doubtful; see the notes after them.", "zero_of_the_shifts": "The blank only adds HfO₂ to HfO₂, which should shift nothing, yet its vacuum step lies 0.26 ± 0.05 V from that of the stack with no layer, for an unknown cause. So the zero of these shifts is unsure by about that much, and those from the blank were mostly more negative than the measured ones.", "threshold_shift_of_all_cells_V": {"mean": -0.288, "standard_error": 0.065, "cells": 128, "mean_from_the_stack_with_no_layer": -0.023}, "r2SCAN": {"vacuum_step_hafnia_less_silica_eV": -0.678, "slab_gap_eV": 4.174, "highest_filled_state_shares": {"Si": 0.0, "O": 0.95, "Hf": 0.05, "Ho": 0.0}, "lowest_empty_state_shares": {"Si": 0.0, "O": 0.41, "Hf": 0.58, "Ho": 0.01}, "threshold_shift_V": -0.57, "largest_force_left_eV_per_angstrom": 0.497, "dopants": {"Ho": {"effective_coordination_number": 5.45, "oxygen_bond_angstrom": 2.268, "share_of_its_oxygens_on_Si": 0.45, "share_of_its_oxygens_on_Hf": 0.65}}, "Si_O_Si_bridges": 40, "oxygens_on_one_Si": 15, "O_O_bonds": 0}, "structure_from_the_learned_potentials": {"cell_angstrom": [10.5, 10.5, 29.0], "elements": "Si O O O O O O Si O Si O O Si O Si Si O O O O O O O Si O Si Si Si O Si O O Si O Si O O O Si Si O O O O O O Si Si O O O O O O Si Si O O O O O Si Si O O O O Si O Si O Si Hf O O Hf O O Hf Hf Hf O O Hf O O Hf O O O O O O Hf Hf O O Hf O O O O O O O O Hf O O Hf O O Hf Hf O O Hf O O O O O O Hf O Hf O O O Hf O O O Hf Hf Hf Hf O O O O O Hf Hf O O Ho O O Ho Ho Ho O Ho Ho Ho O O O O O O Ho O", "tags": "11101010101011101001100101010110001111101001011000011100110100110100000121111222111222112121221211121112111222122122121122212111121221212121222211111111111111111111", "positions_angstrom": [[8.217, 5.466, 15.645], [1.232, 0.527, 11.104], [8.301, 1.965, 15.155], [4.388, 4.452, 6.084], [3.554, 0.718, 15.687], [7.135, 4.186, 6.017], [1.363, 2.996, 12.26], [8.097, 5.47, 6.392], [6.92, 6.011, 14.892], [2.338, 1.19, 5.828], [5.994, 1.214, 9.821], [5.652, 2.505, 7.461], [5.732, 7.306, 9.615], [8.217, 8.013, 11.757], [8.428, 3.167, 11.548], [0.326, 8.301, 8.453], [0.151, 3.807, 18.156], [5.387, 7.601, 8.061], [7.51, 8.94, 6.995], [7.144, 2.372, 12.2], [3.665, 10.248, 10.433], [2.685, 3.723, 7.796], [7.8, 0.941, 7.585], [0.699, 2.066, 11.071], [9.202, 10.196, 5.44], [5.668, 2.906, 12.594], [0.176, 9.542, 5.771], [4.772, 5.939, 12.005], [9.549, 5.746, 5.691], [4.447, 1.159, 10.415], [7.322, 6.489, 9.835], [5.148, 8.707, 5.8], [6.307, 1.23, 8.233], [0.181, 9.492, 7.385], [2.135, 9.688, 10.783], [9.0, 4.192, 12.588], [9.434, 8.15, 9.316], [4.712, 6.321, 10.373], [7.406, 4.964, 9.104], [5.132, 10.328, 6.056], [9.562, 2.054, 11.169], [1.743, 5.409, 5.856], [5.978, 4.854, 8.298], [3.391, 6.007, 12.791], [0.517, 6.892, 7.663], [3.576, 2.086, 9.444], [6.631, 8.416, 11.994], [0.481, 6.482, 6.089], [0.49, 7.967, 5.303], [2.345, 2.781, 5.371], [3.814, 0.568, 5.511], [6.166, 0.431, 15.87], [1.487, 8.816, 9.515], [9.994, 6.182, 11.009], [2.765, 4.144, 6.226], [6.256, 7.944, 6.731], [7.82, 3.83, 10.131], [4.525, 1.896, 11.897], [8.501, 5.274, 7.968], [5.435, 4.434, 12.076], [6.557, 0.323, 5.393], [7.849, 10.387, 6.324], [4.732, 10.109, 15.996], [2.282, 8.857, 12.116], [1.267, 0.123, 5.199], [1.036, 2.593, 9.551], [5.297, 0.058, 7.682], [2.272, 2.344, 8.541], [1.971, 1.234, 7.412], [5.749, 4.013, 6.907], [7.004, 6.656, 6.112], [8.925, 7.225, 10.541], [9.863, 2.167, 23.366], [2.284, 1.886, 18.03], [7.151, 1.898, 17.844], [0.948, 5.458, 19.306], [10.402, 1.235, 17.317], [3.465, 3.916, 23.793], [2.023, 7.414, 22.271], [4.614, 5.664, 23.359], [3.29, 4.824, 16.75], [4.798, 0.694, 19.494], [7.909, 4.092, 16.445], [9.861, 5.666, 23.375], [5.863, 5.665, 21.774], [5.905, 0.414, 23.74], [0.497, 2.09, 19.164], [1.843, 3.64, 20.127], [8.713, 7.417, 23.801], [6.985, 8.807, 17.989], [8.717, 0.423, 23.801], [2.108, 4.032, 15.337], [8.714, 3.915, 23.796], [4.612, 9.162, 23.365], [0.56, 9.337, 19.708], [0.613, 9.16, 21.789], [4.485, 9.294, 17.456], [6.523, 2.646, 16.025], [8.533, 6.724, 16.693], [0.656, 3.918, 23.739], [6.372, 6.038, 18.123], [3.856, 6.694, 16.377], [7.068, 4.03, 20.17], [3.141, 9.163, 21.977], [4.735, 3.444, 19.525], [7.182, 0.303, 20.122], [2.998, 7.69, 18.148], [8.392, 2.168, 21.977], [0.657, 0.416, 23.739], [7.278, 7.416, 22.268], [9.853, 0.492, 19.633], [3.465, 7.414, 23.792], [9.864, 9.166, 23.376], [5.329, 5.505, 19.67], [8.391, 9.168, 21.99], [3.137, 5.665, 21.976], [1.666, 0.34, 16.463], [0.62, 2.165, 21.784], [1.901, 0.579, 20.207], [9.026, 9.439, 15.771], [0.611, 5.669, 21.788], [3.144, 2.163, 21.983], [5.906, 3.921, 23.74], [6.437, 2.196, 19.653], [3.466, 0.412, 23.796], [5.759, 9.25, 19.536], [1.056, 1.543, 14.978], [3.382, 5.498, 18.73], [4.79, 8.861, 14.965], [7.279, 0.418, 22.273], [1.693, 7.443, 19.975], [8.39, 5.668, 21.986], [5.905, 7.411, 23.735], [8.22, 7.04, 18.703], [7.276, 3.918, 22.268], [3.359, 2.009, 19.686], [4.612, 2.165, 23.372], [9.597, 5.933, 19.483], [5.866, 2.171, 21.789], [7.01, 7.52, 20.23], [0.655, 7.417, 23.749], [5.866, 9.161, 21.782], [2.027, 3.914, 22.267], [2.028, 0.414, 22.269], [0.917, 6.972, 14.049], [4.485, 7.635, 19.552], [7.914, 0.054, 14.346], [5.773, 7.135, 12.557], [9.699, 5.207, 15.002], [8.526, 10.459, 17.778], [2.85, 7.93, 13.897], [0.029, 7.61, 15.871], [6.613, 9.699, 12.893], [10.124, 3.094, 15.973], [0.327, 5.279, 12.846], [5.999, 7.385, 16.261], [4.873, 3.73, 16.627], [5.355, 2.729, 14.165], [1.803, 9.39, 18.149], [1.686, 9.073, 15.579], [9.606, 8.562, 18.584], [6.06, 8.634, 10.452], [2.772, 2.426, 14.044], [1.372, 6.429, 17.486]]}, "structure_after_r2SCAN": {"cell_angstrom": [10.5, 10.5, 29.0], "elements": "Si O O O O O O Si O Si O O Si O Si Si O O O O O O O Si O Si Si Si O Si O O Si O Si O O O Si Si O O O O O O Si Si O O O O O O Si Si O O O O O Si Si O O O O Si O Si O Si Hf O O Hf O O Hf Hf Hf O O Hf O O Hf O O O O O O Hf Hf O O Hf O O O O O O O O Hf O O Hf O O Hf Hf O O Hf O O O O O O Hf O Hf O O O Hf O O O Hf Hf Hf Hf O O O O O Hf Hf O O Ho O O Ho Ho Ho O Ho Ho Ho O O O O O O Ho O", "tags": "11101010101011101001100101010110001111101001011000011100110100110100000121111222111222112121221211121112111222122122121122212111121221212121222211111111111111111111", "positions_angstrom": [[7.606, 5.571, 15.514], [1.146, 0.528, 10.917], [7.543, 2.38, 14.949], [4.388, 4.452, 6.084], [2.939, 0.827, 15.347], [7.135, 4.186, 6.017], [1.282, 2.978, 12.128], [8.097, 5.47, 6.392], [6.122, 5.47, 14.85], [2.338, 1.19, 5.828], [5.992, 1.176, 9.811], [5.652, 2.505, 7.461], [5.654, 7.303, 9.607], [8.146, 8.198, 11.677], [8.346, 3.097, 11.581], [0.326, 8.301, 8.453], [-0.292, 4.06, 17.56], [5.387, 7.601, 8.061], [7.51, 8.94, 6.995], [6.978, 2.376, 12.173], [3.621, 10.198, 10.344], [2.685, 3.723, 7.796], [7.8, 0.941, 7.585], [0.608, 2.063, 10.958], [9.202, 10.196, 5.44], [5.462, 2.931, 12.463], [0.176, 9.542, 5.771], [4.707, 6.002, 12.02], [9.549, 5.746, 5.691], [4.424, 1.091, 10.343], [7.246, 6.523, 9.81], [5.148, 8.707, 5.8], [6.307, 1.23, 8.233], [0.181, 9.492, 7.385], [2.081, 9.702, 10.693], [8.972, 3.885, 12.806], [9.442, 8.136, 9.326], [4.597, 6.389, 10.39], [7.401, 4.991, 9.117], [5.132, 10.328, 6.056], [9.462, 2.038, 11.037], [1.743, 5.409, 5.856], [5.978, 4.854, 8.298], [3.379, 6.181, 12.889], [0.517, 6.892, 7.663], [3.587, 2.05, 9.378], [6.532, 8.463, 11.906], [0.481, 6.482, 6.089], [0.49, 7.967, 5.303], [2.345, 2.781, 5.371], [3.814, 0.568, 5.511], [5.56, 0.598, 15.722], [1.519, 8.767, 9.451], [9.692, 6.089, 11.043], [2.765, 4.144, 6.226], [6.256, 7.944, 6.731], [7.778, 3.926, 10.238], [4.429, 1.859, 11.769], [8.501, 5.274, 7.968], [5.268, 4.454, 11.948], [6.557, 0.323, 5.393], [7.849, 10.387, 6.324], [4.136, 10.283, 15.785], [2.148, 8.904, 12.037], [1.267, 0.123, 5.199], [0.985, 2.628, 9.467], [5.297, 0.058, 7.682], [2.272, 2.344, 8.541], [1.971, 1.234, 7.412], [5.749, 4.013, 6.907], [7.004, 6.656, 6.112], [8.816, 7.273, 10.537], [8.874, 2.37, 23.002], [1.538, 2.005, 17.663], [6.299, 2.194, 17.541], [0.138, 5.673, 18.901], [9.638, 1.455, 16.89], [2.477, 4.119, 23.429], [1.034, 7.618, 21.907], [3.625, 5.867, 22.995], [2.266, 5.063, 16.411], [3.895, 0.895, 19.212], [7.539, 4.333, 16.546], [8.873, 5.87, 23.011], [4.874, 5.868, 21.41], [4.916, 0.617, 23.376], [-0.339, 2.29, 18.704], [0.932, 3.839, 19.772], [7.725, 7.621, 23.438], [6.087, 8.947, 17.579], [7.728, 0.626, 23.437], [1.171, 4.353, 14.827], [7.726, 4.118, 23.432], [3.623, 9.365, 23.001], [-0.39, 9.558, 19.366], [-0.376, 9.363, 21.426], [3.607, 9.597, 17.219], [5.93, 3.223, 15.822], [7.599, 7.058, 16.229], [-0.332, 4.121, 23.375], [5.488, 6.152, 17.745], [3.051, 6.853, 16.004], [6.115, 4.241, 19.824], [2.152, 9.366, 21.613], [3.835, 3.656, 19.071], [6.268, 0.475, 19.742], [2.078, 7.993, 17.695], [7.404, 2.371, 21.613], [-0.332, 0.62, 23.376], [6.29, 7.62, 21.904], [8.942, 0.755, 19.17], [2.476, 7.618, 23.428], [8.875, 9.369, 23.013], [4.394, 5.725, 19.307], [7.403, 9.372, 21.626], [2.148, 5.868, 21.612], [1.012, 0.521, 16.184], [-0.369, 2.369, 21.42], [0.933, 0.838, 19.842], [8.427, 9.767, 15.459], [-0.378, 5.873, 21.424], [2.155, 2.367, 21.619], [4.917, 4.125, 23.376], [5.528, 2.386, 19.321], [2.477, 0.616, 23.432], [4.85, 9.43, 19.112], [0.567, 1.752, 14.703], [2.428, 5.715, 18.369], [4.266, 8.999, 14.793], [6.291, 0.621, 21.909], [0.743, 7.665, 19.598], [7.402, 5.871, 21.623], [4.916, 7.614, 23.372], [7.321, 7.222, 18.326], [6.288, 4.121, 21.904], [2.486, 2.223, 19.383], [3.623, 2.368, 23.008], [8.739, 6.05, 18.93], [4.877, 2.374, 21.425], [6.094, 7.679, 19.84], [-0.333, 7.62, 23.385], [4.877, 9.364, 21.419], [1.039, 4.118, 21.903], [1.04, 0.617, 21.905], [0.408, 7.165, 13.792], [3.583, 7.813, 19.125], [7.148, 0.422, 14.212], [5.879, 7.074, 12.53], [9.046, 5.553, 14.78], [7.635, 10.664, 17.413], [2.379, 7.998, 13.852], [-0.729, 7.838, 15.458], [6.236, 9.731, 12.751], [9.526, 3.267, 15.488], [0.095, 5.28, 12.9], [5.23, 7.29, 15.842], [3.744, 3.863, 16.033], [4.971, 2.761, 13.982], [0.89, 9.661, 17.881], [1.157, 9.102, 15.508], [8.649, 8.779, 18.278], [5.962, 8.652, 10.385], [2.431, 2.673, 14.041], [0.519, 6.712, 17.059]]}, "notes_on_the_results": {"known_limit": "Where our DFT code holds a lanthanide's 4f shell in the core, it uses pslibrary's PAW files with an added f projector. That projector was set by agreement with VASP, so a repeat in VASP isn't wholly independent. "}, "run_times": ["melt and quench of 2 cells with the learned potential PET-MAD, 64 runs (164 atoms): 2,412 to 5,199 s each on 4 vCPUs (AMD EPYC, Intel Xeon).", "r²SCAN relaxation in our DFT code, 128 runs (164 atoms): 117 to 1,041 s each on 16 vCPUs (AMD EPYC, Intel Xeon).", "HSE06 single point in our DFT code, 4 runs (164 atoms): 493 to 879 s each on 16 vCPUs (AMD EPYC, Intel Xeon)."]}